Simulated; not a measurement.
{"formula": "Sr2Au3Bi", "space_group": "Fmmm", "property": "Bader charges", "method": {"name": "r²SCAN, with Bader's analysis of the density", "program": "our DFT code", "known_error": "In our tests on over 100 crystals, our DFT code's and VASP's mean charges of an element differed by 0.01 e in the median, and by about 0.3 e at most, in perchlorates, where our DFT code's match a calculation with all the electrons."}, "notes": ["A Bader charge is not an oxidation state: in a salt it's usually smaller, and in an alloy it also counts how the atoms share the space.", "Our own script averages the atoms' charges, and gives any maximum of the density on a bond between two like atoms of a non-metal or metalloid to those atoms.", "Electrons between the atoms, as in an electride, count as an atom's unless the density has a maximum there.", "The values leave out spin–orbit coupling."], "values": {"mean_charges_e": {"Sr": 1.47, "Au": -0.78, "Bi": -0.6}, "mean_basin_volumes_Å3": {"Sr": 19.7, "Au": 30.4, "Bi": 36.0}}, "structure": {"cell": {"a": 8.225, "b": 9.676, "c": 16.743}, "sites": [["Sr", "8f", 0.25, 0.25, 0.25], ["Sr", "8g", 0.235, 0, 0], ["Au", "8i", 0, 0, 0.1652], ["Au", "16m", 0, 0.2436, 0.0818], ["Bi", "8i", 0, 0, 0.3365]], "relaxed_in": "r²SCAN", "starting_structure": "a calculated one from the Alexandria database"}, "ground_state": {"method": "r²SCAN", "program": "our DFT code", "energy_above_hull_meV_per_atom": 34, "magnetic_order": "none"}, "run_times": {"this_property": ["Our DFT code, r²SCAN single point with Bader charges (12 atoms, 252 k-points): 54 s on 4 vCPUs (AMD EPYC)."]}}